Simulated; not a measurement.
{"series": "Core levels of the products of the adsorption of SiMe3Cl on GaN(10-10)", "what_changes": "how the surface is ended", "about": "These values are gathered from the members' own records, and the series may have further members that aren't given here. A pair of members is compared in the methods that have both. The methods disagree on it if two put it in opposite orders, each by more than any stated margin, and it's otherwise too close to tell if one is within that margin. Signs are counted likewise. A percentage is null where the mean size is within the margin. Agreement between methods doesn't show that they're right.", "quantities": [{"quantity": "Si 2p3/2 binding energy from the clean face's vacuum level, in eV", "methods_and_checks": ["Plane-wave PAW DFT in VASP 6.6.1, as the difference of total energies with and without a core hole, corrected on a surface for the hole's periodic images. Each functional takes the same structure, which r²SCAN+rVV10 in our DFT code relaxed, mostly from a learned potential's proposal. Each element's binding energies are tied to one measured line, so the functionals' agreement on their size shows little, and it's their changes between members that test them. The runs have a frozen core, and on our test molecules r²SCAN's 2p shifts of Al, Si, P and S were on average 6 to 7% larger than all-electron PySCF's, by up to 0.6 eV, and some metals' were off by as large a share or more. A small shift whose initial- and final-state parts nearly cancel can be off by a larger one. A member with unlike atoms of an element gives the sort that its note names. Unless the quantity names an element, that atom can be of another element from one member to the next, as the one that binds comes first. Outside metals each face has its own zero, its vacuum level, so a change of binding energy between faces includes that of their potentials, and spectra wouldn't show it as it stands. Members can differ in their site and coverage, and their own records have the known errors."], "members": [{"member": "bare GaN(10-10)", "note": "2p3/2 of Si in C2H6ClSi, bonded to 2 C and Cl, and to N of the surface; its sort is unchecked against measurements", "r²SCAN": 106.74, "HSE06": 106.77, "PBEsol": 106.68}, {"member": "GaN(10-10), with one F on each top Ga and one H on each top N", "note": "2p3/2 of Si in C3H9Si, bonded to 3 C, and to F of the surface; its sort is unchecked against measurements", "r²SCAN": 107.0, "HSE06": 107.07, "PBEsol": 106.9}, {"member": "GaN(10-10), with one OH on each top Ga and one H on each top N", "note": "2p3/2 of Si in C3H9Si, bonded to 3 C, and to O of the surface; its sort is unchecked against measurements", "r²SCAN": 105.3, "HSE06": 105.36, "PBEsol": 105.24}], "agreement": {"margin": 0.1, "all methods": {"on_each_member's_sign": {"agree": 3, "disagree": 0}, "on_each_pair's_order": {"agree": 3, "disagree": 0}}, "HSE06 against r²SCAN": {"on_each_member's_sign": {"agree": 3, "disagree": 0}, "on_each_pair's_order": {"agree": 3, "disagree": 0}, "mean_difference": 0.0533, "mean_absolute_difference_as_percent_of_the_mean_size": 0.1, "mean_absolute_difference_in_changes_between_members_as_percent_of_their_mean_size": 2.4}, "PBEsol against r²SCAN": {"on_each_member's_sign": {"agree": 3, "disagree": 0}, "on_each_pair's_order": {"agree": 3, "disagree": 0}, "mean_difference": -0.0733, "mean_absolute_difference_as_percent_of_the_mean_size": 0.1, "mean_absolute_difference_in_changes_between_members_as_percent_of_their_mean_size": 2.4}}}, {"quantity": "shift from free SiMe3Cl's Si bonded to 3 C and Cl, in eV", "methods_and_checks": ["Plane-wave PAW DFT in VASP 6.6.1, as the difference of total energies with and without a core hole, corrected on a surface for the hole's periodic images. Each functional takes the same structure, which r²SCAN+rVV10 in our DFT code relaxed, mostly from a learned potential's proposal. Each element's binding energies are tied to one measured line, so the functionals' agreement on their size shows little, and it's their changes between members that test them. The runs have a frozen core, and on our test molecules r²SCAN's 2p shifts of Al, Si, P and S were on average 6 to 7% larger than all-electron PySCF's, by up to 0.6 eV, and some metals' were off by as large a share or more. A small shift whose initial- and final-state parts nearly cancel can be off by a larger one. A member with unlike atoms of an element gives the sort that its note names. Unless the quantity names an element, that atom can be of another element from one member to the next, as the one that binds comes first. Outside metals each face has its own zero, its vacuum level, so a change of binding energy between faces includes that of their potentials, and spectra wouldn't show it as it stands. Members can differ in their site and coverage, and their own records have the known errors."], "members": [{"member": "bare GaN(10-10)", "note": "2p3/2 of Si in C2H6ClSi, bonded to 2 C and Cl, and to N of the surface; counted from free SiMe3Cl's Si bonded to 3 C and Cl; its sort is unchecked against measurements", "r²SCAN": -0.17, "HSE06": -0.18, "PBEsol": -0.21}, {"member": "GaN(10-10), with one F on each top Ga and one H on each top N", "note": "2p3/2 of Si in C3H9Si, bonded to 3 C, and to F of the surface; counted from free SiMe3Cl's Si bonded to 3 C and Cl; its sort is unchecked against measurements", "r²SCAN": 0.09, "HSE06": 0.12, "PBEsol": 0.01}, {"member": "GaN(10-10), with one OH on each top Ga and one H on each top N", "note": "2p3/2 of Si in C3H9Si, bonded to 3 C, and to O of the surface; counted from free SiMe3Cl's Si bonded to 3 C and Cl; its sort is unchecked against measurements", "r²SCAN": -1.61, "HSE06": -1.59, "PBEsol": -1.66}], "agreement": {"margin": 0.1, "all methods": {"on_each_member's_sign": {"agree": 2, "disagree": 0, "too_close_to_tell": 1}, "on_each_pair's_order": {"agree": 3, "disagree": 0}}, "HSE06 against r²SCAN": {"on_each_member's_sign": {"agree": 2, "disagree": 0, "too_close_to_tell": 1}, "on_each_pair's_order": {"agree": 3, "disagree": 0}, "mean_difference": 0.0133, "mean_absolute_difference_as_percent_of_the_mean_size": 3.2, "mean_absolute_difference_in_changes_between_members_as_percent_of_their_mean_size": 2.4}, "PBEsol against r²SCAN": {"on_each_member's_sign": {"agree": 2, "disagree": 0, "too_close_to_tell": 1}, "on_each_pair's_order": {"agree": 3, "disagree": 0}, "mean_difference": -0.0567, "mean_absolute_difference_as_percent_of_the_mean_size": 9.1, "mean_absolute_difference_in_changes_between_members_as_percent_of_their_mean_size": 2.4}}}, {"quantity": "Cl 2p3/2 binding energy from the clean face's vacuum level, in eV", "methods_and_checks": ["Plane-wave PAW DFT in VASP 6.6.1, as the difference of total energies with and without a core hole, corrected on a surface for the hole's periodic images. Each functional takes the same structure, which r²SCAN+rVV10 in our DFT code relaxed, mostly from a learned potential's proposal. Each element's binding energies are tied to one measured line, so the functionals' agreement on their size shows little, and it's their changes between members that test them. The runs have a frozen core, and on our test molecules r²SCAN's 2p shifts of Al, Si, P and S were on average 6 to 7% larger than all-electron PySCF's, by up to 0.6 eV, and some metals' were off by as large a share or more. A small shift whose initial- and final-state parts nearly cancel can be off by a larger one. A member with unlike atoms of an element gives the sort that its note names. Unless the quantity names an element, that atom can be of another element from one member to the next, as the one that binds comes first. Outside metals each face has its own zero, its vacuum level, so a change of binding energy between faces includes that of their potentials, and spectra wouldn't show it as it stands. Members can differ in their site and coverage, and their own records have the known errors."], "members": [{"member": "bare GaN(10-10)", "note": "2p3/2 of Cl in C2H6ClSi, bonded to Si, and to Ga of the surface; its sort is unchecked against measurements", "r²SCAN": 205.26, "HSE06": 205.22, "PBEsol": 205.22}, {"member": "GaN(10-10), with one F on each top Ga and one H on each top N", "note": "2p3/2 of Cl, bonded to Ga of the surface; its sort is unchecked against measurements", "r²SCAN": 205.02, "HSE06": 205.06, "PBEsol": 204.97}, {"member": "GaN(10-10), with one OH on each top Ga and one H on each top N", "note": "2p3/2 of Cl, bonded to Ga of the surface; its sort is unchecked against measurements", "r²SCAN": 203.91, "HSE06": 203.94, "PBEsol": 203.87}], "agreement": {"margin": 0.1, "all methods": {"on_each_member's_sign": {"agree": 3, "disagree": 0}, "on_each_pair's_order": {"agree": 3, "disagree": 0}}, "HSE06 against r²SCAN": {"on_each_member's_sign": {"agree": 3, "disagree": 0}, "on_each_pair's_order": {"agree": 3, "disagree": 0}, "mean_difference": 0.01, "mean_absolute_difference_as_percent_of_the_mean_size": 0.0, "mean_absolute_difference_in_changes_between_members_as_percent_of_their_mean_size": 5.9}, "PBEsol against r²SCAN": {"on_each_member's_sign": {"agree": 3, "disagree": 0}, "on_each_pair's_order": {"agree": 3, "disagree": 0}, "mean_difference": -0.0433, "mean_absolute_difference_as_percent_of_the_mean_size": 0.0, "mean_absolute_difference_in_changes_between_members_as_percent_of_their_mean_size": 0.7}}}, {"quantity": "shift from free SiMe3Cl's Cl bonded to Si, in eV", "methods_and_checks": ["Plane-wave PAW DFT in VASP 6.6.1, as the difference of total energies with and without a core hole, corrected on a surface for the hole's periodic images. Each functional takes the same structure, which r²SCAN+rVV10 in our DFT code relaxed, mostly from a learned potential's proposal. Each element's binding energies are tied to one measured line, so the functionals' agreement on their size shows little, and it's their changes between members that test them. The runs have a frozen core, and on our test molecules r²SCAN's 2p shifts of Al, Si, P and S were on average 6 to 7% larger than all-electron PySCF's, by up to 0.6 eV, and some metals' were off by as large a share or more. A small shift whose initial- and final-state parts nearly cancel can be off by a larger one. A member with unlike atoms of an element gives the sort that its note names. Unless the quantity names an element, that atom can be of another element from one member to the next, as the one that binds comes first. Outside metals each face has its own zero, its vacuum level, so a change of binding energy between faces includes that of their potentials, and spectra wouldn't show it as it stands. Members can differ in their site and coverage, and their own records have the known errors."], "members": [{"member": "bare GaN(10-10)", "note": "2p3/2 of Cl in C2H6ClSi, bonded to Si, and to Ga of the surface; counted from free SiMe3Cl's Cl bonded to Si; its sort is unchecked against measurements", "r²SCAN": -0.06, "HSE06": -0.08, "PBEsol": -0.11}, {"member": "GaN(10-10), with one F on each top Ga and one H on each top N", "note": "2p3/2 of Cl, bonded to Ga of the surface; counted from free SiMe3Cl's Cl bonded to Si; its sort is unchecked against measurements", "r²SCAN": -0.3, "HSE06": -0.24, "PBEsol": -0.35}, {"member": "GaN(10-10), with one OH on each top Ga and one H on each top N", "note": "2p3/2 of Cl, bonded to Ga of the surface; counted from free SiMe3Cl's Cl bonded to Si; its sort is unchecked against measurements", "r²SCAN": -1.41, "HSE06": -1.36, "PBEsol": -1.45}], "agreement": {"margin": 0.1, "all methods": {"on_each_member's_sign": {"agree": 2, "disagree": 0, "too_close_to_tell": 1}, "on_each_pair's_order": {"agree": 3, "disagree": 0}}, "HSE06 against r²SCAN": {"on_each_member's_sign": {"agree": 2, "disagree": 0, "too_close_to_tell": 1}, "on_each_pair's_order": {"agree": 3, "disagree": 0}, "mean_difference": 0.03, "mean_absolute_difference_as_percent_of_the_mean_size": 7.3, "mean_absolute_difference_in_changes_between_members_as_percent_of_their_mean_size": 5.9}, "PBEsol against r²SCAN": {"on_each_member's_sign": {"agree": 2, "disagree": 0, "too_close_to_tell": 1}, "on_each_pair's_order": {"agree": 3, "disagree": 0}, "mean_difference": -0.0467, "mean_absolute_difference_as_percent_of_the_mean_size": 7.9, "mean_absolute_difference_in_changes_between_members_as_percent_of_their_mean_size": 0.7}}}, {"quantity": "C 1s binding energy from the clean face's vacuum level, in eV", "methods_and_checks": ["Plane-wave PAW DFT in VASP 6.6.1, as the difference of total energies with and without a core hole, corrected on a surface for the hole's periodic images. Each functional takes the same structure, which r²SCAN+rVV10 in our DFT code relaxed, mostly from a learned potential's proposal. Each element's binding energies are tied to one measured line, so the functionals' agreement on their size shows little, and it's their changes between members that test them. The runs have a frozen core, and on our test molecules r²SCAN's 2p shifts of Al, Si, P and S were on average 6 to 7% larger than all-electron PySCF's, by up to 0.6 eV, and some metals' were off by as large a share or more. A small shift whose initial- and final-state parts nearly cancel can be off by a larger one. A member with unlike atoms of an element gives the sort that its note names. Unless the quantity names an element, that atom can be of another element from one member to the next, as the one that binds comes first. Outside metals each face has its own zero, its vacuum level, so a change of binding energy between faces includes that of their potentials, and spectra wouldn't show it as it stands. Members can differ in their site and coverage, and their own records have the known errors."], "members": [{"member": "bare GaN(10-10)", "note": "1s of C in CH3, bonded to 3 H, and to Ga of the surface; its sort is unchecked against measurements", "r²SCAN": 288.47, "HSE06": 288.43, "PBEsol": 288.58}, {"member": "GaN(10-10), with one F on each top Ga and one H on each top N", "note": "1s of C in C3H9Si, bonded to 3 H and Si; its sort is unchecked against measurements", "r²SCAN": 289.89, "HSE06": 289.95, "PBEsol": 289.89}, {"member": "GaN(10-10), with one OH on each top Ga and one H on each top N", "note": "1s of C in C3H9Si, bonded to 3 H and Si; its sort is unchecked against measurements", "r²SCAN": 288.77, "HSE06": 288.84, "PBEsol": 288.79}], "agreement": {"margin": 0.1, "all methods": {"on_each_member's_sign": {"agree": 3, "disagree": 0}, "on_each_pair's_order": {"agree": 3, "disagree": 0}}, "HSE06 against r²SCAN": {"on_each_member's_sign": {"agree": 3, "disagree": 0}, "on_each_pair's_order": {"agree": 3, "disagree": 0}, "mean_difference": 0.03, "mean_absolute_difference_as_percent_of_the_mean_size": 0.0, "mean_absolute_difference_in_changes_between_members_as_percent_of_their_mean_size": 7.7}, "PBEsol against r²SCAN": {"on_each_member's_sign": {"agree": 3, "disagree": 0}, "on_each_pair's_order": {"agree": 3, "disagree": 0}, "mean_difference": 0.0433, "mean_absolute_difference_as_percent_of_the_mean_size": 0.0, "mean_absolute_difference_in_changes_between_members_as_percent_of_their_mean_size": 7.7}}}, {"quantity": "shift from free SiMe3Cl's C bonded to 3 H and Si, in eV", "methods_and_checks": ["Plane-wave PAW DFT in VASP 6.6.1, as the difference of total energies with and without a core hole, corrected on a surface for the hole's periodic images. Each functional takes the same structure, which r²SCAN+rVV10 in our DFT code relaxed, mostly from a learned potential's proposal. Each element's binding energies are tied to one measured line, so the functionals' agreement on their size shows little, and it's their changes between members that test them. The runs have a frozen core, and on our test molecules r²SCAN's 2p shifts of Al, Si, P and S were on average 6 to 7% larger than all-electron PySCF's, by up to 0.6 eV, and some metals' were off by as large a share or more. A small shift whose initial- and final-state parts nearly cancel can be off by a larger one. A member with unlike atoms of an element gives the sort that its note names. Unless the quantity names an element, that atom can be of another element from one member to the next, as the one that binds comes first. Outside metals each face has its own zero, its vacuum level, so a change of binding energy between faces includes that of their potentials, and spectra wouldn't show it as it stands. Members can differ in their site and coverage, and their own records have the known errors."], "members": [{"member": "bare GaN(10-10)", "note": "1s of C in CH3, bonded to 3 H, and to Ga of the surface; counted from free SiMe3Cl's C bonded to 3 H and Si; its sort is unchecked against measurements", "r²SCAN": -1.68, "HSE06": -1.73, "PBEsol": -1.62}, {"member": "GaN(10-10), with one F on each top Ga and one H on each top N", "note": "1s of C in C3H9Si, bonded to 3 H and Si; counted from free SiMe3Cl's C bonded to 3 H and Si; its sort is unchecked against measurements", "r²SCAN": -0.26, "HSE06": -0.21, "PBEsol": -0.3}, {"member": "GaN(10-10), with one OH on each top Ga and one H on each top N", "note": "1s of C in C3H9Si, bonded to 3 H and Si; counted from free SiMe3Cl's C bonded to 3 H and Si; its sort is unchecked against measurements", "r²SCAN": -1.37, "HSE06": -1.33, "PBEsol": -1.41}], "agreement": {"margin": 0.1, "all methods": {"on_each_member's_sign": {"agree": 3, "disagree": 0}, "on_each_pair's_order": {"agree": 3, "disagree": 0}}, "HSE06 against r²SCAN": {"on_each_member's_sign": {"agree": 3, "disagree": 0}, "on_each_pair's_order": {"agree": 3, "disagree": 0}, "mean_difference": 0.0133, "mean_absolute_difference_as_percent_of_the_mean_size": 4.2, "mean_absolute_difference_in_changes_between_members_as_percent_of_their_mean_size": 7.0}, "PBEsol against r²SCAN": {"on_each_member's_sign": {"agree": 3, "disagree": 0}, "on_each_pair's_order": {"agree": 3, "disagree": 0}, "mean_difference": -0.00667, "mean_absolute_difference_as_percent_of_the_mean_size": 4.2, "mean_absolute_difference_in_changes_between_members_as_percent_of_their_mean_size": 7.0}}}, {"quantity": "shift from the substrate's own line, of a surface atom that the species has changed, in eV", "methods_and_checks": ["Plane-wave PAW DFT in VASP 6.6.1, as the difference of total energies with and without a core hole, corrected on a surface for the hole's periodic images. Each functional takes the same structure, which r²SCAN+rVV10 in our DFT code relaxed, mostly from a learned potential's proposal. Each element's binding energies are tied to one measured line, so the functionals' agreement on their size shows little, and it's their changes between members that test them. The runs have a frozen core, and on our test molecules r²SCAN's 2p shifts of Al, Si, P and S were on average 6 to 7% larger than all-electron PySCF's, by up to 0.6 eV, and some metals' were off by as large a share or more. A small shift whose initial- and final-state parts nearly cancel can be off by a larger one. A member with unlike atoms of an element gives the sort that its note names. Unless the quantity names an element, that atom can be of another element from one member to the next, as the one that binds comes first. Outside metals each face has its own zero, its vacuum level, so a change of binding energy between faces includes that of their potentials, and spectra wouldn't show it as it stands. Members can differ in their site and coverage, and their own records have the known errors."], "members": [{"member": "bare GaN(10-10)", "note": "2p3/2 of surface Ga bonded to 3 N, and to C of the species; its sort is unchecked against measurements", "r²SCAN": 0.39, "HSE06": 0.41, "PBEsol": 0.37}, {"member": "GaN(10-10), with one F on each top Ga and one H on each top N", "note": "2p3/2 of surface Ga bonded to 3 N, and to Cl of the species; its sort is unchecked against measurements", "r²SCAN": 0.34, "HSE06": 0.34, "PBEsol": 0.33}, {"member": "GaN(10-10), with one OH on each top Ga and one H on each top N", "note": "2p3/2 of surface Ga bonded to 3 N, and to Cl of the species; its sort is unchecked against measurements", "r²SCAN": 0.48, "HSE06": 0.49, "PBEsol": 0.46}], "agreement": {"margin": 0.1, "all methods": {"on_each_member's_sign": {"agree": 3, "disagree": 0}, "on_each_pair's_order": {"agree": 1, "disagree": 0, "too_close_to_tell": 2}}, "HSE06 against r²SCAN": {"on_each_member's_sign": {"agree": 3, "disagree": 0}, "on_each_pair's_order": {"agree": 1, "disagree": 0, "too_close_to_tell": 2}, "mean_difference": 0.01, "mean_absolute_difference_as_percent_of_the_mean_size": 2.5, "mean_absolute_difference_in_changes_between_members_as_percent_of_their_mean_size": null}, "PBEsol against r²SCAN": {"on_each_member's_sign": {"agree": 3, "disagree": 0}, "on_each_pair's_order": {"agree": 1, "disagree": 0, "too_close_to_tell": 2}, "mean_difference": -0.0167, "mean_absolute_difference_as_percent_of_the_mean_size": 4.1, "mean_absolute_difference_in_changes_between_members_as_percent_of_their_mean_size": null}}}]}